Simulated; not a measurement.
{"material": "amorphous SiZrO₄ on monolayer WSe₂", "family": "amorphous insulators on monolayer channels", "design": {"channel": "WSe2", "host": "Si", "guest": "Zr", "share": 0.5, "nitrogen": 0}, "what": "one periodic stack of amorphous SiZrO₄ and monolayer WSe₂, with two interfaces", "formula": "W12Zr21H8O88Se24Si21", "method": "A stack is periodic, with one perfect trigonal prismatic sheet of 12 formula units between the two faces of a film of the insulator. The film was melted and quenched alone by the learned potential PET-MAD, with every mass set to 25 u, and four hydrogens on each face, which extra anions balance (two H₂O in an oxide). Restraints kept it within 21 Å, the anions apart, and each hydrogen on an anion near its face. That potential, with D3's dispersion, laid the sheet on the film and set the stack's height. Then r²SCAN+rVV10 relaxed its atoms for up to about eight steps at Γ, and r²SCAN at one other k-point lined up the sheet and the film's middle by the potentials at their atoms. The insulator's edges are medians over 6 cells of the glass alone, which PET-MAD quenched and r²SCAN relaxed. They are from PBE0 with 1/ε∞ of exact exchange, in one snapshot of PET-MAD's zero-point and 300 K vibrations. The sheet is cut from the 2H crystal, as r²SCAN+rVV10 relaxes that. Its edges are the free sheet's in HSE06, each moved as spin–orbit coupling moves r²SCAN's. The code is our DFT code, but for the crystal, the spin–orbit shifts and the glass's ε∞, which are VASP's.", "check_against_measurements": {"summary": "This method failed its check, against 20 barriers for holes by photoemission on MoS₂ and WS₂ of one or more layers. A change of insulator was 1.31 eV off (root mean square), where 0.5 was allowed and predicting no change gives 1.28. The values were 1.0 eV off, and the worst, one each of TiO₂ and ZnO, 2.5 eV. Three changes of channel on silica were 0.95 eV off, against 0.57. Six conduction edges by internal photoemission were from 0.4 eV too low to 1.4 eV too high. These figures are from before hydrogen was tethered to the anions in the melt. The channel's gap, which the barrier for electrons subtracts, is unchecked, as are the density, the permittivity and the bonds.", "properties": {}}, "caveats": ["The barriers rest on the dipoles of the film's faces, which the potential and the assumed amount of hydrogen set, and the standard errors leave that out. The potential feels no long-range field, and nothing keeps a film unpolarised. So a stack's barriers are for the film's middle, between faces whose own can differ by 2 eV. An insulator that is grown on a sheet may meet it quite differently, and its screening of the sheet's gap isn't included.", "A stack has a gap if r²SCAN gives it over 0.3 eV at its one k-point. The others are averaged in, and the mean is unsound if they are the majority.", "By our own rule, a cell is partly crystallised if its cations' strongest Bragg peak is over half a perfect crystal's. Glassy ones have 0.15 to 0.4 of it, and some lie between.", "The hybrid's gaps of these glasses can miss those of real films by about 2 eV either way. Silica's is 9.9 eV against a measured 8.9 (Afanas'ev and Stesmans, 2000).", "The quick quench leaves defects in some films, such as molecules of water, or silicon with under four anions."], "against_photoemission": "This very pair wasn't compared. In the check's SiO₂ on multilayer WSe₂, the insulator's conduction edge over the channel's valence edge is 0.41 eV below one group's measured value. This design may miss by another amount.", "this_stack": {"electron_barrier_ev": 1.357, "hole_barrier_ev": 4.186, "r2scan_gap_at_one_k_point_ev": 2.278}, "mean_of_all_stacks": {"electron_barrier_ev": 1.36, "hole_barrier_ev": 4.186, "percent_with_a_gap": 100.0}, "partly_crystallised": false, "strongest_bragg_peak_of_the_cations": 0.278, "closest_pair_across_without_hydrogen": {"atoms": "Se–O", "angstrom": 2.99}, "hydrogens_on_no_anion": 0, "oxygens_with_two_or_more_hydrogens": 1, "silicons_with_under_four_anions": 0, "quench_ps": 13.8, "structure_from_learned_potential": {"lattice_angstrom": [[11.424, 0.0, 0.0], [-5.712, 9.894, 0.0], [0.0, 0.0, 27.729]], "sites_fractional": [["W", 0.1582, 0.6701, 0.0588], ["Se", 0.8256, 0.3366, 0.999], ["Se", 0.825, 0.336, 0.1191], ["W", 0.3243, 0.0031, 0.0588], ["Se", 0.9912, 0.6697, 0.999], ["Se", 0.9917, 0.67, 0.119], ["W", 0.1592, 0.17, 0.0592], ["Se", 0.8251, 0.837, 0.9989], ["Se", 0.8245, 0.837, 0.119], ["W", 0.3251, 0.503, 0.0588], ["Se", 0.9928, 0.1702, 0.9995], ["Se", 0.9912, 0.1693, 0.1185], ["W", 0.4906, 0.8365, 0.058], ["Se", 0.1586, 0.5033, 0.9989], ["Se", 0.1589, 0.5038, 0.1188], ["W", 0.4917, 0.3369, 0.0592], ["Se", 0.1577, 0.0031, 0.9989], ["Se", 0.1581, 0.003, 0.1192], ["W", 0.6591, 0.6699, 0.0588], ["Se", 0.3253, 0.3364, 0.999], ["Se", 0.3251, 0.3371, 0.1192], ["W", 0.8246, 0.0031, 0.0588], ["Se", 0.4923, 0.6696, 0.9986], ["Se", 0.492, 0.6707, 0.1182], ["W", 0.6579, 0.1705, 0.0589], ["Se", 0.3243, 0.8366, 0.9983], ["Se", 0.3251, 0.8367, 0.1186], ["W", 0.8249, 0.5031, 0.0591], ["Se", 0.4915, 0.1703, 0.9989], ["Se", 0.491, 0.1696, 0.1189], ["W", 0.9913, 0.8366, 0.059], ["Se", 0.6586, 0.5029, 0.999], ["Se", 0.6585, 0.5034, 0.1191], ["W", 0.9923, 0.3371, 0.059], ["Se", 0.659, 0.0048, 0.9993], ["Se", 0.6556, 0.0018, 0.1175], ["O", 0.2984, 0.6414, 0.4149], ["O", 0.2679, 0.2331, 0.5756], ["Zr", 0.6596, 0.0889, 0.6615], ["Si", 0.6302, 0.6073, 0.5284], ["O", 0.0589, 0.4547, 0.5215], ["Zr", 0.7683, 0.2669, 0.4368], ["Zr", 0.4953, 0.6706, 0.757], ["Zr", 0.9357, 0.7144, 0.5845], ["O", 0.8822, 0.5483, 0.6588], ["O", 0.4759, 0.3835, 0.4467], ["O", 0.4901, 0.256, 0.7498], ["Si", 0.3575, 0.0577, 0.5179], ["Si", 0.6116, 0.983, 0.7908], ["O", 0.1108, 0.8614, 0.6288], ["Si", 0.7294, 0.6007, 0.3338], ["O", 0.779, 0.043, 0.2101], ["Si", 0.9143, 0.5563, 0.7986], ["O", 0.5831, 0.09, 0.8195], ["O", 0.0122, 0.8788, 0.5446], ["Zr", 0.2415, 0.9902, 0.4218], ["O", 0.7394, 0.9794, 0.8162], ["O", 0.3412, 0.1044, 0.3687], ["O", 0.064, 0.5714, 0.8054], ["O", 0.7022, 0.28, 0.6896], ["O", 0.0251, 0.2864, 0.3486], ["Zr", 0.8882, 0.1944, 0.2524], ["O", 0.2227, 0.3468, 0.4666], ["Zr", 0.2942, 0.836, 0.6162], ["O", 0.5453, 0.6881, 0.5309], ["Si", 0.1355, 0.5362, 0.6665], ["O", 0.6803, 0.919, 0.6086], ["Zr", 0.8254, 0.7515, 0.8208], ["O", 0.1824, 0.1611, 0.7645], ["O", 0.4923, 0.8294, 0.7863], ["O", 0.4955, 0.1975, 0.5199], ["Zr", 0.3549, 0.3221, 0.5067], ["O", 0.8394, 0.1015, 0.4092], ["O", 0.543, 0.4463, 0.5391], ["Zr", 0.6448, 0.2389, 0.7695], ["O", 0.5988, 0.7568, 0.699], ["O", 0.4575, 0.9605, 0.6508], ["O", 0.3277, 0.9384, 0.4798], ["Zr", 0.3282, 0.4068, 0.6243], ["O", 0.6804, 0.167, 0.5909], ["O", 0.2584, 0.1055, 0.4886], ["O", 0.9748, 0.9257, 0.7983], ["Si", 0.3917, 0.64, 0.5494], ["O", 0.4347, 0.532, 0.2361], ["O", 0.6021, 0.1264, 0.4069], ["Zr", 0.0057, 0.7419, 0.6928], ["O", 0.8178, 0.4027, 0.782], ["O", 0.7151, 0.4005, 0.4596], ["O", 0.919, 0.6657, 0.759], ["O", 0.8487, 0.0908, 0.9005], ["Si", 0.7482, 0.9483, 0.8733], ["O", 0.8618, 0.7514, 0.3394], ["O", 0.0531, 0.4805, 0.7166], ["O", 0.836, 0.3353, 0.2612], ["O", 0.7466, 0.683, 0.5683], ["O", 0.4203, 0.8876, 0.3114], ["Si", 0.1169, 0.4928, 0.7712], ["Si", 0.0265, 0.5229, 0.5659], ["Zr", 0.6959, 0.0234, 0.5468], ["O", 0.3781, 0.3153, 0.6765], ["O", 0.6116, 0.3237, 0.8445], ["O", 0.3914, 0.6235, 0.3179], ["Zr", 0.4225, 0.8302, 0.4565], ["Si", 0.6357, 0.4805, 0.4409], ["O", 0.86, 0.7601, 0.6513], ["O", 0.3317, 0.8778, 0.3963], ["O", 0.079, 0.3387, 0.7831], ["O", 0.1718, 0.6966, 0.6693], ["Si", 0.7581, 0.9495, 0.439], ["Si", 0.9284, 0.8745, 0.3777], ["O", 0.6454, 0.4748, 0.6994], ["O", 0.7939, 0.9825, 0.4947], ["O", 0.8167, 0.0851, 0.3124], ["O", 0.3157, 0.4751, 0.553], ["O", 0.7963, 0.8379, 0.8786], ["O", 0.6163, 0.6179, 0.3058], ["O", 0.8553, 0.5972, 0.845], ["O", 0.9965, 0.0499, 0.6202], ["O", 0.8733, 0.5013, 0.5571], ["O", 0.5739, 0.7975, 0.2573], ["O", 0.9554, 0.0277, 0.7159], ["O", 0.8155, 0.8587, 0.4159], ["Zr", 0.2981, 0.7087, 0.3475], ["O", 0.103, 0.5542, 0.3384], ["Si", 0.5056, 0.6436, 0.2793], ["O", 0.6808, 0.5307, 0.386], ["O", 0.9873, 0.0283, 0.3557], ["O", 0.6507, 0.0645, 0.7384], ["O", 0.3058, 0.9943, 0.5705], ["Si", 0.7545, 0.3562, 0.3046], ["Zr", 0.1768, 0.4857, 0.4655], ["O", 0.6526, 0.3798, 0.6136], ["Zr", 0.6801, 0.3203, 0.5506], ["Si", 0.0594, 0.0103, 0.7521], ["O", 0.7639, 0.5021, 0.302], ["O", 0.6911, 0.6164, 0.4746], ["Zr", 0.6737, 0.7481, 0.6364], ["Si", 0.4922, 0.375, 0.7186], ["O", 0.2802, 0.5598, 0.7657], ["Zr", 0.1333, 0.0255, 0.587], ["O", 0.1078, 0.6871, 0.5689], ["O", 0.9993, 0.4124, 0.4227], ["O", 0.7594, 0.2134, 0.5039], ["O", 0.1235, 0.2598, 0.6743], ["Si", 0.0023, 0.4137, 0.3635], ["Zr", 0.4831, 0.0613, 0.3483], ["Si", 0.919, 0.1234, 0.357], ["O", 0.265, 0.5127, 0.6674], ["O", 0.0537, 0.873, 0.4037], ["O", 0.6447, 0.6783, 0.7949], ["Zr", 0.2188, 0.3351, 0.7392], ["O", 0.3196, 0.6645, 0.5022], ["O", 0.5984, 0.8764, 0.427], ["O", 0.0533, 0.4663, 0.6166], ["O", 0.4319, 0.4552, 0.7499], ["O", 0.5092, 0.569, 0.6238], ["O", 0.111, 0.9204, 0.7239], ["O", 0.8532, 0.1434, 0.6626], ["O", 0.606, 0.227, 0.3097], ["O", 0.5216, 0.9279, 0.5183], ["O", 0.0772, 0.274, 0.2352], ["Si", 0.7289, 0.4236, 0.6649], ["O", 0.8392, 0.3607, 0.3556], ["Si", 0.9784, 0.1199, 0.6684], ["O", 0.3692, 0.7188, 0.5926], ["O", 0.6009, 0.892, 0.8996], ["H", 0.5329, 0.8462, 0.2723], ["H", 0.711, 0.954, 0.2216], ["H", 0.1715, 0.3374, 0.2399], ["H", 0.4537, 0.567, 0.2036], ["H", 0.918, 0.1566, 0.8799], ["H", 0.6893, 0.4107, 0.8531], ["H", 0.5264, 0.8151, 0.8847], ["H", 0.6085, 0.2566, 0.8665]]}, "structure_after_r2scan": {"lattice_angstrom": [[11.424, 0.0, 0.0], [-5.712, 9.894, 0.0], [0.0, 0.0, 27.729]], "sites_fractional": [["W", 0.1131, 0.7119, 0.0616], ["Se", 0.7805, 0.3787, 0.0012], ["Se", 0.7786, 0.3787, 0.1218], ["W", 0.2793, 0.0453, 0.0616], ["Se", 0.9468, 0.7124, 0.0011], ["Se", 0.9462, 0.7117, 0.1218], ["W", 0.1129, 0.2117, 0.0627], ["Se", 0.7798, 0.8791, 0.0015], ["Se", 0.7796, 0.8775, 0.1217], ["W", 0.279, 0.5445, 0.0621], ["Se", 0.9467, 0.2125, 0.0027], ["Se", 0.944, 0.2116, 0.1224], ["W", 0.4461, 0.879, 0.0614], ["Se", 0.113, 0.5448, 0.0017], ["Se", 0.1134, 0.5461, 0.1224], ["W", 0.4467, 0.3788, 0.0617], ["Se", 0.1126, 0.0463, 0.0016], ["Se", 0.1127, 0.0441, 0.1223], ["W", 0.6137, 0.7115, 0.0615], ["Se", 0.2786, 0.3776, 0.002], ["Se", 0.2805, 0.3786, 0.1224], ["W", 0.7782, 0.0444, 0.0619], ["Se", 0.4454, 0.7107, 0.0018], ["Se", 0.4471, 0.7119, 0.1218], ["W", 0.6128, 0.212, 0.0612], ["Se", 0.2795, 0.8788, 0.0013], ["Se", 0.2797, 0.8788, 0.1218], ["W", 0.7799, 0.5454, 0.0613], ["Se", 0.446, 0.212, 0.0013], ["Se", 0.4465, 0.2118, 0.1218], ["W", 0.9464, 0.8786, 0.0616], ["Se", 0.6131, 0.545, 0.0011], ["Se", 0.614, 0.5453, 0.1218], ["W", 0.9464, 0.3796, 0.0622], ["Se", 0.6133, 0.0454, 0.001], ["Se", 0.6111, 0.0455, 0.1213], ["O", 0.3062, 0.6326, 0.4136], ["O", 0.2811, 0.2244, 0.5744], ["Zr", 0.6766, 0.0795, 0.6605], ["Si", 0.6435, 0.598, 0.5282], ["O", 0.0744, 0.4464, 0.5209], ["Zr", 0.7798, 0.2556, 0.4351], ["Zr", 0.5109, 0.6601, 0.7564], ["Zr", 0.9495, 0.7046, 0.5846], ["O", 0.8978, 0.5403, 0.6567], ["O", 0.4908, 0.3738, 0.4461], ["O", 0.504, 0.2439, 0.7475], ["Si", 0.3718, 0.0497, 0.5166], ["Si", 0.6245, 0.9714, 0.7897], ["O", 0.1264, 0.8529, 0.628], ["Si", 0.7404, 0.5866, 0.3335], ["O", 0.7432, 0.0141, 0.2096], ["Si", 0.9284, 0.5462, 0.7978], ["O", 0.5933, 0.078, 0.8173], ["O", 0.0248, 0.87, 0.5449], ["Zr", 0.2527, 0.9807, 0.4202], ["O", 0.7502, 0.9681, 0.8167], ["O", 0.3531, 0.0949, 0.3676], ["O", 0.0778, 0.5602, 0.8054], ["O", 0.7182, 0.2709, 0.6879], ["O", 0.0371, 0.276, 0.3487], ["Zr", 0.8801, 0.1708, 0.2434], ["O", 0.2373, 0.3405, 0.4655], ["Zr", 0.3101, 0.8294, 0.6149], ["O", 0.5605, 0.6809, 0.5305], ["Si", 0.1534, 0.5299, 0.666], ["O", 0.6953, 0.9124, 0.6081], ["Zr", 0.8385, 0.7429, 0.8231], ["O", 0.1978, 0.1505, 0.7651], ["O", 0.505, 0.8184, 0.7831], ["O", 0.5102, 0.1889, 0.519], ["Zr", 0.3679, 0.3135, 0.5055], ["O", 0.8456, 0.0891, 0.405], ["O", 0.5535, 0.4375, 0.5387], ["Zr", 0.6592, 0.2284, 0.7684], ["O", 0.619, 0.7502, 0.6989], ["O", 0.4732, 0.9535, 0.6493], ["O", 0.3402, 0.9298, 0.4787], ["Zr", 0.344, 0.3987, 0.6235], ["O", 0.6963, 0.1575, 0.5895], ["O", 0.2731, 0.0979, 0.4875], ["O", 0.9876, 0.9147, 0.7982], ["Si", 0.4058, 0.6319, 0.5482], ["O", 0.4591, 0.5265, 0.2356], ["O", 0.6106, 0.1164, 0.4064], ["Zr", 0.0219, 0.733, 0.6927], ["O", 0.8326, 0.3932, 0.7803], ["O", 0.7294, 0.3901, 0.4608], ["O", 0.936, 0.6554, 0.7577], ["O", 0.8592, 0.0852, 0.9008], ["Si", 0.7611, 0.9416, 0.8744], ["O", 0.8721, 0.7386, 0.3371], ["O", 0.0703, 0.4761, 0.7161], ["O", 0.8478, 0.3246, 0.2588], ["O", 0.7604, 0.6724, 0.5679], ["O", 0.4312, 0.8767, 0.3112], ["Si", 0.1308, 0.482, 0.7709], ["Si", 0.0422, 0.5147, 0.5653], ["Zr", 0.7091, 0.0128, 0.5449], ["O", 0.3954, 0.3046, 0.6738], ["O", 0.6214, 0.3137, 0.841], ["O", 0.3946, 0.6086, 0.317], ["Zr", 0.4327, 0.8209, 0.4549], ["Si", 0.6513, 0.4703, 0.4411], ["O", 0.876, 0.752, 0.6507], ["O", 0.3407, 0.8678, 0.3954], ["O", 0.0896, 0.3262, 0.7812], ["O", 0.1893, 0.69, 0.6683], ["Si", 0.7669, 0.939, 0.4354], ["Si", 0.9371, 0.8651, 0.3741], ["O", 0.6611, 0.4651, 0.6979], ["O", 0.8038, 0.9729, 0.4912], ["O", 0.8232, 0.0825, 0.3081], ["O", 0.331, 0.4676, 0.5527], ["O", 0.8094, 0.8307, 0.8795], ["O", 0.6193, 0.5988, 0.3098], ["O", 0.8685, 0.5869, 0.844], ["O", 0.0121, 0.0398, 0.6212], ["O", 0.8888, 0.4919, 0.5565], ["O", 0.5875, 0.7874, 0.2626], ["O", 0.9701, 0.022, 0.7166], ["O", 0.8237, 0.8474, 0.4126], ["Zr", 0.3047, 0.6972, 0.3458], ["O", 0.1092, 0.5434, 0.3375], ["Si", 0.5157, 0.6303, 0.281], ["O", 0.7011, 0.519, 0.3865], ["O", 0.9896, 0.0151, 0.35], ["O", 0.6673, 0.0542, 0.7371], ["O", 0.32, 0.9865, 0.5693], ["Si", 0.7662, 0.3439, 0.3024], ["Zr", 0.1877, 0.4767, 0.4636], ["O", 0.6683, 0.371, 0.6118], ["Zr", 0.6958, 0.3096, 0.5492], ["Si", 0.0727, 0.0008, 0.7524], ["O", 0.774, 0.4895, 0.3007], ["O", 0.7044, 0.6067, 0.4744], ["Zr", 0.6897, 0.7409, 0.6361], ["Si", 0.5073, 0.3638, 0.7165], ["O", 0.2942, 0.5458, 0.7663], ["Zr", 0.1481, 0.017, 0.5868], ["O", 0.1223, 0.6791, 0.5681], ["O", 0.008, 0.4007, 0.4216], ["O", 0.7731, 0.2024, 0.5022], ["O", 0.1406, 0.2526, 0.6746], ["Si", 0.0112, 0.4012, 0.362], ["Zr", 0.4947, 0.0521, 0.3466], ["Si", 0.9256, 0.1141, 0.352], ["O", 0.2828, 0.5066, 0.6669], ["O", 0.0648, 0.8696, 0.4009], ["O", 0.6587, 0.669, 0.7954], ["Zr", 0.234, 0.3243, 0.74], ["O", 0.3345, 0.6545, 0.5004], ["O", 0.6063, 0.8645, 0.4244], ["O", 0.0707, 0.4594, 0.616], ["O", 0.4477, 0.4443, 0.7481], ["O", 0.5246, 0.5618, 0.6237], ["O", 0.1231, 0.9118, 0.7228], ["O", 0.8717, 0.1388, 0.6615], ["O", 0.6168, 0.2155, 0.3078], ["O", 0.534, 0.9181, 0.517], ["O", 0.0659, 0.2164, 0.2374], ["Si", 0.7447, 0.4143, 0.6632], ["O", 0.8477, 0.3463, 0.3541], ["Si", 0.9951, 0.113, 0.6686], ["O", 0.383, 0.7109, 0.5913], ["O", 0.615, 0.8863, 0.9009], ["H", 0.5443, 0.8353, 0.2769], ["H", 0.6885, 0.9227, 0.2228], ["H", 0.1618, 0.2537, 0.2395], ["H", 0.4358, 0.5586, 0.2071], ["H", 0.9368, 0.1489, 0.8827], ["H", 0.6976, 0.398, 0.8526], ["H", 0.5569, 0.7898, 0.9001], ["H", 0.6031, 0.2438, 0.8644]]}, "definitions": "The barrier for holes is the channel's valence edge less the insulator's, and that for electrons is the insulator's conduction edge less the channel's. By our own rule, the glass's valence edge passes over one filled level for every 20 anions, which in oxides usually puts it 0.2 to 0.7 eV under the highest, and with nitrogen can put it further. Its conduction edge passes over up to as many empty levels that are spread over fewer than ten atoms.", "run_times": ["r²SCAN and HSE06 on the channel in our DFT code, 2 runs (3 to 12 atoms): 24 to 45 s each on 16 vCPUs (AMD EPYC, Intel Xeon).", "melt, quench and vibrations of the glass with PET-MAD, 6 runs (108 atoms): 3,154 to 3,234 s each on 4 vCPUs (AMD EPYC).", "r²SCAN relaxation of the glass in our DFT code, 6 runs (108 atoms): 109 to 678 s each on 16 vCPUs (AMD EPYC, Intel Xeon).", "levels of the glass in our DFT code, once with HSE06 and twice with dielectric-dependent PBE0, 6 runs (108 atoms): 219 to 726 s each on 16 vCPUs (AMD EPYC, Intel Xeon).", "melt and quench of the film with PET-MAD, 16 runs (138 atoms): 2,340 to 4,537 s each on 4 vCPUs (AMD EPYC).", "relaxation of the sheet on the film with PET-MAD and D3, 16 runs (174 atoms): 453 to 1,020 s each on 4 vCPUs (AMD EPYC).", "r²SCAN+rVV10 relaxation of the stack in our DFT code, 15 runs (174 atoms): 90 to 253 s each on 16 vCPUs (AMD EPYC, Intel Xeon).", "r²SCAN+rVV10 relaxation of the stack in our DFT code, with no result as it stopped with an error, 2 runs: 234 to 244 s each on 16 vCPUs (AMD EPYC)."]}